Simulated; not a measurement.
{"formula": "RbPuIrO6", "space_group": "C2/m", "property": "magnetic ground state among collinear orders", "method": {"name": "r²SCAN+U (U = 1 eV on Pu)", "program": "dft", "known_error": "Our tests don't give its error for the magnetic order of a compound of Np or Pu, and it can choose the wrong order, or give one to a crystal that really has none."}, "notes": ["The moments are spins alone, and a site's is that within a sphere whose radius is about 0.4 of its atom's shortest bond. That holds only a third to three quarters of a 4d or 5d ion's spin.", "A label such as Pu1 counts that element's sites, in the structure's order.", "The values with spin–orbit coupling rest on a further run, with no atom moved and the spins started along c. All the others leave it out. A small change in an actinide's spin doesn't show that the coupling matters little.", "The polarisation is averaged over about 0.1 eV.", "The moments on plutonium are the spins alone, without the orbital moment, which opposes the spin and is usually as large or larger. The real moments on plutonium, and their order, may be quite different, or they may vanish.", "The magnetic orders were compared without spin–orbit coupling, which is strong on Ir, and can change which is lowest."], "caution": "Some of these results are doubtful; see the notes after them.", "values": {"magnetic_order": "ferrimagnetic", "kind_of_order_is_decided_in_this_method": true, "net_moment_μB_per_formula_unit": 0.78, "magnetisation_T": 0.06, "site_moments_μB": {"Pu1": 2.79, "Pu2": 2.33, "Ir": -0.69, "O2": -0.09, "O1": -0.19, "O3": -0.17, "O4": -0.31}, "spin_polarisation_at_fermi_level_percent": 20, "with_spin_orbit": {"sizes_of_spin_moments_μB": {"Pu": {"from": 2.13, "to": 2.6}, "Ir": 0.63, "O": {"from": 0.09, "to": 0.28}}, "net_spin_moment_μB_per_formula_unit": 0.78}, "without_it_on_the_same_k_points": {"sizes_of_spin_moments_μB": {"Pu": {"from": 2.33, "to": 2.79}, "Ir": 0.7, "O": {"from": 0.09, "to": 0.31}}, "net_spin_moment_μB_per_formula_unit": 0.75}, "list_of_orders": [{"order": "the ground state's order (spins opposed in none of the Ir–Ir pairs at 3.60 Å, all of the Ir–Pu pairs at 3.73 Å, none of the Pu–Pu pairs at 3.91 Å and none at 6.36 Å)", "energy_meV_per_magnetic_atom": 0}, {"order": "spins opposed in none of the Ir–Ir pairs at 3.60 Å, half of the Ir–Pu pairs at 3.73 Å, all of the Pu–Pu pairs at 3.91 Å and all at 6.36 Å (0.5 μB on Ir)", "energy_meV_per_magnetic_atom": 34}, {"order": "spins opposed in half of the Ir–Ir pairs at 3.60 Å, 3/4 of the Ir–Pu pairs at 3.73 Å, half of the Pu–Pu pairs at 3.91 Å and half at 6.36 Å (0.5 μB on Ir)", "energy_meV_per_magnetic_atom": 48}, {"order": "spins opposed in all of the Ir–Ir pairs at 3.60 Å, half of the Ir–Pu pairs at 3.73 Å, all of the Pu–Pu pairs at 3.91 Å and all at 6.36 Å", "energy_meV_per_magnetic_atom": 49}]}, "structure": {"cell": {"a": 13.005, "b": 7.286, "c": 7.779, "beta": 125.46}, "sites": [["Rb", "4i", 0.4095, 0, 0.6694], ["Pu", "2a", 0, 0, 0], ["Pu", "2c", 0, 0, 0.5], ["Ir", "4e", 0.25, 0.25, 0], ["O", "4i", 0.079, 0, 0.356], ["O", "4i", 0.3006, 0, 0.0353], ["O", "8j", 0.1231, 0.2047, 0.0555], ["O", "8j", 0.1268, 0.2173, 0.7084]], "relaxed_in": "r²SCAN+U (U = 1 eV on Pu)", "starting_structure": "a calculated one from the Alexandria database"}, "ground_state": {"method": "r²SCAN+U", "program": "dft", "energy_above_hull_meV_per_atom": 78}, "notes_on_the_results": {"notes": ["By their coarse meshes of k-points, the list's energies can be several meV off.", "The crystal's relaxation began in space group Imma with 18 atoms in the primitive cell, and didn't keep that symmetry.", "Spins are parallel out to 3.64 Å, and opposed in all of the Ir–Pu1 pairs at 3.73 Å and in all of the Ir–Pu2 pairs at 3.79 Å. The pairs that O bridges at over 140° are Ir–O–Ir at 3.64 Å (147°), all parallel.", "This is the lowest state found from 12 collinear starts. The list's distances and energies, per Pu or Ir atom, are from rougher runs with fewer k-points, on the structure to which parallel spins first relaxed. Some spins of a parallel start turned over by themselves, so there is no relaxed parallel state to compare with. The list leaves out further states, from +52 up.", "The state that parallel spins led to gains 73 meV per Pu or Ir atom by a distortion that changes the crystal's symmetry, to which an opposed order led. Much of that gain may come from another filling of the f orbitals, and not from the atoms' moves.", "The electrons with a U may settle in several states, and this is the lowest that a search found in this cell. The orbitals with a U have less symmetry than the starting structure, and the atoms were free to follow. An order of f orbitals can distort a crystal far more here than it really does.", "The crystal comes out as a metal with its U, which suits insulators: a U favours moments, and an order of charges or orbitals that would open a gap can be missed."]}}